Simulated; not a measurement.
{"formula": "Ca5Ga2N4", "space_group": "Cmce", "property": "lattice thermal conductivity", "of": {"temperature_K": 600}, "method": {"name": "the phonons' Boltzmann equation with three-phonon, four-phonon and isotope scattering but none by electrons or spins, and wave-like tunnelling between branches, on forces from r²SCAN", "program": "The DFT code, phono3py 4.13 and FourPhonon 1.3, with our own scripts for the force constants", "known_error": "In our test on six metals, against the lattice's part in published calculations that have the electrons' scattering, three came within 15% and three were about 2 to 4 times too high, and four carbides and nitrides that we checked for their high values were 4 to 9 times too high."}, "notes": ["The crystal is taken as perfectly ordered, and any mixing of its elements on one kind of site, as in a solid solution, would usually lower the conductivity, and greatly if their masses differ widely.", "The conductivity is a mean over directions, for the perfect lattice as it is at 0 K, whether or not that survives to this temperature.", "The force constants were fitted to the forces in 64 randomly displaced supercells, without the long-range forces of Born charges, which need a gap.", "The forces are those of the ferromagnetic state that was calculated, at 0 K. Heat that the spins carry is left out, and so is their scattering of phonons. That scattering would lower the lattice's part, above all where the spins are disordered.", "In r²SCAN the crystal has no gap, or one of under 0.1 eV. Heat that electrons carry, which is most of a good metal's, is left out, and so is their scattering of phonons. In our test, InAs, InSb and black phosphorus, whose calculated gaps are under 0.1 eV, came within 13% of their measured conductivities. Cu, TiC and θ-TaN came within 15% of the lattice's part in published calculations that have that scattering, but W was 4 times as high. Al was about 2 to 3.5 times as high as published even without it. TiN, HfN, TaC and NbC, which were checked for their high values, were 4 to 9 times as high as published lattice parts.", "The strongest bonds set the cubic forces' share, which says little of a loosely held atom.", "The carriers' medians are weighted by the heat that each mode carries, and that of the free path needn't be the product of the other two. These medians follow whichever modes still carry the heat, so more scattering can raise them.", "Branches are counted from the lowest at each wavevector.", "The phonons' mesh has 270 wavevectors, and a listed mode's share of the heat is that of all its equivalent wavevectors together. The modes nearest Γ also stand for the longer waves that the mesh misses, so their shares, and those of the lowest frequencies, depend on the mesh.", "Tunnelling between branches is in the conductivity, and is left out of the shares of the heat and of the medians.", "The grains' walls are taken to scatter every phonon. The values by axis within one grain have the bulk crystal's tunnelling.", "An element's sites are numbered in the order in which the structure lists them.", "The heat capacity and the diffusivity too are the vibrations' alone.", "The supercells' electrons are smeared by 0.2 eV, which weakens any anomaly that comes from the Fermi surface.", "Wavevectors q are in the reciprocal axes of the conventional cell.", "The remaining notes are on the crystal's structure and ground state.", "r²SCAN can give a metal moments that are too large, or that the real one lacks, and can choose the wrong order."], "caution": "Some of these results are doubtful; see the notes after them.", "structure": {"cell": {"a": 4.845, "b": 11.107, "c": 14.264}, "sites": [["Ca", "4a", 0, 0, 0], ["Ca", "8f", 0, 0.1157, 0.3267], ["Ca", "8f", 0, 0.2283, 0.5802], ["Ga", "8f", 0, 0.0929, 0.808], ["N", "8f", 0, 0.0794, 0.1572], ["N", "8f", 0, 0.1943, 0.9191]], "relaxed_in": "r²SCAN", "starting_structure": "a calculated one from the Materials Project"}, "values": {"conductivity_W_per_m_K": 2.4, "conductivity_by_axis_W_per_m_K": {"a": 2.6, "b": 2.7, "c": 2.1}, "isotopically_pure_conductivity_W_per_m_K": 2.5, "conductivity_in_100_nm_grains_W_per_m_K": 1.9, "conductivity_by_axis_within_one_100_nm_grain_W_per_m_K": {"a": 2.0, "b": 2.0, "c": 1.7}, "frequency_below_which_heat_is_carried_in_100_nm_grains_cm-1": {"50%": 73, "90%": 231}, "percent_of_heat_by_the_lowest_three_branches_in_100_nm_grains": 51, "lattice_thermal_diffusivity_mm2_per_s": 1.1, "isochoric_heat_capacity_MJ_per_m3_K": 2.27, "heat_carriers": {"median_free_path_nm": 17, "median_speed_km_per_s": 3.4, "median_lifetime_ps": 5.0, "percent_of_heat_capacity_that_carries_half_the_heat": 0.54}, "frequency_below_which_heat_is_carried_cm-1": {"50%": 60, "90%": 194}, "percent_of_heat_by_frequency_cm-1": {"0 to 50": 42, "50 to 100": 32, "100 to 150": 11, "150 to 200": 5, "200 to 250": 4, "250 to 300": 3, "over 300": 3}, "percent_of_heat_by_branch": {"1": 32, "2": 18, "3": 13, "4": 5, "5": 5, "6": 1, "7 to 66": 27}, "modes_that_carry_the_most_heat": [{"branch": 1, "at": "q = (0, 1/5, 0)", "equivalent_wavevectors": 2, "frequency_cm-1": 22, "speed_km_per_s": 3.6, "lifetime_ps": 82, "percent_of_heat": 5.9}, {"branch": 1, "at": "q = (1/9, 0, 0)", "equivalent_wavevectors": 2, "frequency_cm-1": 27, "speed_km_per_s": 3.5, "lifetime_ps": 55, "percent_of_heat": 5.5}, {"branch": 3, "at": "q = (0, 1/5, 0)", "equivalent_wavevectors": 2, "frequency_cm-1": 39, "speed_km_per_s": 6.3, "lifetime_ps": 15, "percent_of_heat": 3.3}, {"branch": 1, "at": "q = (0, 1/5, 1/3)", "equivalent_wavevectors": 4, "frequency_cm-1": 36, "speed_km_per_s": 3.6, "lifetime_ps": 17, "percent_of_heat": 2.9}, {"branch": 3, "at": "q = (1/9, 1/5, 0)", "equivalent_wavevectors": 4, "frequency_cm-1": 60, "speed_km_per_s": 5.8, "lifetime_ps": 6.5, "percent_of_heat": 2.7}, {"branch": 1, "at": "q = (0, 0, 1/3)", "equivalent_wavevectors": 2, "frequency_cm-1": 30, "speed_km_per_s": 3.7, "lifetime_ps": 23, "percent_of_heat": 2.6}, {"branch": 2, "at": "q = (1/9, 0, 0)", "equivalent_wavevectors": 2, "frequency_cm-1": 29, "speed_km_per_s": 3.7, "lifetime_ps": 22, "percent_of_heat": 2.3}, {"branch": 1, "at": "q = (1/9, 1/5, 1/3)", "equivalent_wavevectors": 8, "frequency_cm-1": 46, "speed_km_per_s": 3.5, "lifetime_ps": 7.3, "percent_of_heat": 2.0}], "heat_capacity_weighted_anharmonic_linewidth_percent_of_frequency": 4.1, "cubic_forces_at_classical_thermal_displacements_percent_of_harmonic": 28, "four_phonon_percent_of_heat_carrying_phonons_scattering": 12, "tunnelling_percent_of_conductivity": 16}, "ground_state": {"method": "r²SCAN", "program": "dft", "energy_above_hull_meV_per_atom": 0, "magnetic_order": "ferromagnetic", "kind_of_order_is_decided_in_this_method": false}, "notes_on_the_results": {"notes": ["The conductivity would be 13% higher without four-phonon scattering, and unchanged in the relaxation-time approximation.", "Our own correction for the longest sound waves, which phono3py's mesh samples poorly, gives 14% of the conductivity.", "Tunnelling isn't calculated again for the mean values without four-phonon scattering, with one isotope of each element and in grains, but is held at 0.39 W/(m K).", "By the fitted force constants, the lowest optical mode at Γ is 74 cm⁻¹, moving the atoms mostly along a, with 61% of its kinetic energy on Ga and 30% on Ca (20% on Ca3); and the lowest mode of the waves that double the cell, at q = (0, 0, 1/2), is 43 cm⁻¹, moving the atoms mostly along a, with 44% of its kinetic energy on Ca (19% on Ca3 and 17% on Ca2), 43% on Ga and 13% on N.", "At 600 K its phonons are strongly damped. Heat then also shifts their frequencies, which is left out, and can change the value by a third or more.", "A separate calculation of its harmonic spectrum, by frozen waves, found no imaginary mode at its own wavevectors.", "The remaining notes are on the crystal's structure and ground state.", "The magnetic order is undecided, since no order with opposed spins was tried."]}, "run_times": {"this_property": ["Drawing of randomly displaced supercells: 2 s on 4 vCPUs (Intel Xeon).", "r²SCAN single point, 66 runs (spin-polarised): from 68 s (66 atoms, 20 k-points) to 4.7 min (110 atoms, 16 k-points) on 16 vCPUs (AMD EPYC), summing to 2.9 h.", "r²SCAN single point, 2 runs (110 atoms, 36 k-points, spin-polarised): 5.2 to 6.0 min each on 32 vCPUs (AMD EPYC).", "phono3py and FourPhonon, phonon Boltzmann transport with three-phonon scattering and randomly sampled four-phonon processes, after a fit of force constants to given forces (22 atoms, 270 three-phonon q-points): 3.4 min on 16 vCPUs (Intel Xeon).", "Together these used 54 vCPU-hours."]}}